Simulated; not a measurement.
{"formula": "Sc2WSi2", "space_group": "P4/mbm", "property": "plasma frequency and Fermi velocity", "method": {"name": "r²SCAN", "program": "The DFT code and BoltzTraP2 26.3.1", "known_error": "In our tests on 28 metals, its plasma frequencies missed the measured ones by 13% in the median and were mostly too high, most of all in the magnets Fe and FeSn, at 1.7 and 2.6 times the measured."}, "notes": ["BoltzTraP2 interpolated the bands from 768 irreducible k-points. The sums over the Fermi surface are at 300 K, without spin–orbit coupling. The plasma frequency is Drude's, unscreened. All electrons are taken to have one mean free path λ, which isn't calculated. Correlations that make electrons heavier are left out."], "structure": {"cell": {"a": 6.662, "c": 3.842}, "sites": [["Sc", "4g", 0.1766, 0.6766, 0], ["W", "2b", 0, 0, 0.5], ["Si", "4h", 0.371, 0.871, 0.5]], "relaxed_in": "r²SCAN", "starting_structure": "a calculated one from the Alexandria database"}, "values": {"plasma_frequency_eV": 3.09, "rms_fermi_velocity_1e5_m_per_s": 3.59, "resistivity_times_mean_free_path_1e-16_ohm_m2": 19.6, "lowest_plasma_frequency_eV": 3.04, "highest_plasma_frequency_eV": 3.11, "resistivity_times_mean_free_path_along_best_axis_1e-16_ohm_m2": 19.5, "resistivity_times_mean_free_path_along_worst_axis_1e-16_ohm_m2": 19.8}, "ground_state": {"method": "r²SCAN", "program": "dft", "energy_above_hull_meV_per_atom": 84, "magnetic_order": "none"}, "notes_on_the_results": {"notes": ["The plasma frequency is 3.11 eV in the ab plane and 3.04 along c, with a root mean square of 3.09. On their own k-mesh, these sums have 0.48 states per eV and atom at the Fermi level.", "The resistivity times λ is 19.5 × 10⁻¹⁶ Ω m² in the ab plane and 19.8 along c, with a harmonic mean of 19.6."]}, "run_times": {"this_property": ["r²SCAN single point with band energies (10 atoms, 250 k-points, bands at 54 k-points): 13 s on 4 vCPUs (AMD EPYC).", "r²SCAN single point with band energies, 6 runs (10 atoms, 250 k-points): from 7 s (bands at 320 k-points) to 14 s (bands at 768 k-points) on 16 vCPUs (AMD EPYC), summing to 60 s.", "BoltzTraP2, band interpolation and Boltzmann transport, 4 runs (10 atoms, 6 bands): from 2 s (54 irreducible k-points) to 6 s (768 irreducible k-points) on 4 vCPUs (Intel Xeon), summing to 14 s.", "Together these used 18 vCPU-minutes."]}}